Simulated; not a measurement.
{"formula": "Mn(N2H4)(SO4)", "space_group": "Pccn", "property": "orbital make-up of the electronic states", "method": {"name": "r²SCAN, with Löwdin's projections of the states", "program": "our DFT code", "known_error": "In our tests on 61 crystals, our DFT code and VASP agreed within 0.05 eV on a centre and 1 point on a share nine times in ten, but another choice of orbitals often changes a share by 10 to 60% of itself, and typically moves a centre by 0.1 eV, or by 0.3 for an early metal's d and 0.7 for a metal's p."}, "notes": ["Our DFT code projects the states on free atoms' orbitals, made orthogonal by Löwdin's method, and our own script averages over energy, so counts and shares are approximate.", "A shell's centre is the mean energy of the middle 80% of its filled states, over all its element's atoms, and its marks are the means around their 10% and 90% points. Its count includes its share of the bonds, so a formally empty shell has one too.", "What a shell has below the lowest energy that is counted, as in the 2s bands of N, O and F, is left out, so its count can be short.", "Energies are from the valence-band top, and states are counted down to −12 eV. A shell may have gaps between its marks, so its centre is a mean and needn't be a level. Weight in a distant band can pull a mark far out, and the centre too.", "The shares of the highest filled and the lowest empty state are means over any states that are degenerate with them. Those within 0.3 eV can differ, since a flatter band nearby can outweigh that state.", "The rest of the states lies in shells that aren't named, such as most elements' outer s, or in no orbital, as between the atoms. Most metals' empty p shells aren't projected on, so their neighbours' counts and shares take in part of that weight.", "The remaining notes are on the crystal's structure and ground state.", "r²SCAN can choose the wrong magnetic order, or give one to a crystal that really has none."], "caution": "The crystal's structure or ground state is in some doubt; see the notes after the results.", "values": {"filled_shells": {"Mn 3d": {"electrons_per_atom": 5.2, "centre_eV": -2.03, "lower_mark_eV": -4.8, "upper_mark_eV": -0.4}, "N 2p": {"electrons_per_atom": 3.9, "centre_eV": -6.8, "lower_mark_eV": -9.8, "upper_mark_eV": -2.7}, "H 1s": {"electrons_per_atom": 0.4, "centre_eV": -8.13, "lower_mark_eV": -10.0, "upper_mark_eV": -5.1}, "S 3p": {"electrons_per_atom": 1.2, "centre_eV": -8.36, "lower_mark_eV": -9.0, "upper_mark_eV": -5.7}, "O 2p": {"electrons_per_atom": 5.0, "centre_eV": -5.13, "lower_mark_eV": -9.1, "upper_mark_eV": -2.7}}, "shares_within_0.3_eV_of_the_valence_band_top_percent": {"Mn 3d": 58, "N 2p": 23, "O 2p": 9, "H 1s": 1, "the rest": 8}, "shares_within_0.3_eV_of_the_conduction_band_bottom_percent": {"Mn 3d": 90, "N 2p": 2, "O 2p": 1, "H 1s": 1, "the rest": 5}, "shares_of_the_highest_filled_state_percent": {"Mn 3d": 55, "N 2p": 25, "O 2p": 12, "H 1s": 1, "the rest": 7}, "shares_of_the_lowest_empty_state_percent": {"Mn 3d": 75, "H 1s": 4, "N 2p": 4, "O 2p": 2, "the rest": 15}}, "structure": {"cell": {"a": 6.387, "b": 7.873, "c": 9.046}, "sites": [["Mn", "4a", 0, 0, 0], ["N", "8e", 0.2328, 0.6582, 0.0784], ["H", "8e", 0.1062, 0.6394, 0.0118], ["H", "8e", 0.1865, 0.6254, 0.1823], ["S", "4c", 0.25, 0.25, 0.2405], ["O", "8e", 0.0636, 0.2183, 0.1462], ["O", "8e", 0.2127, 0.0984, 0.8334]], "relaxed_in": "r²SCAN", "starting_structure": "a measured one from the Crystallography Open Database"}, "ground_state": {"method": "r²SCAN", "program": "our DFT code", "energy_above_hull_meV_per_atom": 117, "magnetic_order": "antiferromagnetic"}, "notes_on_the_results": {"notes": ["The remaining notes are on the crystal's structure and ground state.", "Without a U, the gap in r²SCAN of a compound with moments on an open d shell can be several times too narrow."]}, "run_times": {"this_property": ["Our DFT code, r²SCAN single point with density of states (48 atoms, 48 k-points, 378-point k-mesh for the density of states, spin-polarised): 2.0 min on 16 vCPUs (AMD EPYC)."]}}